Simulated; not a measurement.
{"film": "amorphous InGaZnO₄ of low density (5.24 g/cm³)", "defect": "an oxygen vacancy", "method": "Plane-wave PAW DFT in VASP 6.6.1, with the potentials In_d, Ga_d_GW, Zn, O and H, at 450 eV, in a periodic amorphous cell of about 72 metal atoms, made self-consistent at the one k-point (¼, ¼, ¼). Each run begins with a rough one in PBEsol, which in a charged cell gives a BRMIX warning, as it starts from neutral atoms. Every run is a single point at a structure that r²SCAN relaxed in our DFT code, in a cell that a learned potential had quenched. A defect's structure is a minimum from a search about one site. It needn't be the lowest there, nor its charge the stable one. The cell has one defect for about 100 O, and a uniform background cancels any charge. Its O are matched to the perfect film's by the least movement, which also names any vacant site, and a distance from the defect is from the nearest of that site and its H. r²SCAN and LAK are meta-GGAs, and HSE06 is a screened hybrid. A hyperfine coupling, as ESR or ENDOR sees it, is between the cell's one unpaired electron and a nucleus, with the atoms at rest, scalar relativity and no spin–orbit coupling. It has an isotropic (Fermi contact) part and a dipolar one, and its principal values include both. The core's polarisation is included for O, and left out for the metals. The nuclear g-factors are 5.586 for ¹H, −0.758 for ¹⁷O, 1.231 for ¹¹⁵In, 1.344 for ⁶⁹Ga and 0.350 for ⁶⁷Zn, from PySCF's table. An atom's spin is that within its own sphere, so the atoms' spins add up to less than one, and H's small sphere holds only about 37% of a neutral H atom's. The spread is the share of the atoms over which the spin lies, by the participation ratio of their spins' sizes. The pattern's standard deviation is that in field of all the ESR lines together, resolved splittings included, from the couplings of all the cell's In, Ga and H, taken as those isotopes, over all directions, at a g of 2 and in a much greater field. It isn't one line's width, and where one nucleus gives most of it, ESR may see separate lines. In, Ga and Zn count as bonded to O within 2.65, 2.35 and 2.5 Å, and to H within 2.45, 2.2 and 2.25, and H to O within 1.3. Sites with no such form, which can be most of them, give no value. Two sites that lead to one form count once, and a quantity is over those that have it in all its methods.", "film's_making": "The film is modelled by 8 cubic, periodic and stoichiometric cells of 168 atoms, with no surface and no hydrogen of their own. A learned potential cooled each from a melt, at 10 K/ps from 1,900 to 700 K, in a swollen box that it then released, which left it less dense, with wider voids. r²SCAN relaxed the cells to zero pressure, though a cube keeps a shear stress of about 1 GPa, and aged them: it put a vacancy (neutral, and +2) or a proton at each O, or a hydride beside each metal atom, relaxed, undid that and relaxed again, and kept any form that was over 0.04 eV lower with no O–O or metal–metal bond. A wider search can still find lower ones. A sputtered or ALD film isn't made so, and its structure may differ.", "known_errors": "Such a form is almost never the stable one, and many sites have none. Of about 2,100, 99% lay over the mean of the two neighbouring charges in HSE06, and a neutral H atom by 1.7 to 3.2 eV. In eight small radicals in r²SCAN, each element's largest principal values were on average within 3% of those of PySCF with all electrons. In another, whose spin lies in a p orbital of O, r²SCAN's isotropic part there was 50% too large, and HSE06's 4%. At a Zn with spin in its d shell, the core's term that is left out can exceed the isotropic coupling. In six defects' cells in r²SCAN, four k-points moved the largest isotropic coupling by at most 3%, though in three the gap closed, so a larger cell, which wasn't tried, might not hold the electron so. LAK's and HSE06's values are at r²SCAN's structure, and would differ at their own. No second code has repeated a film.", "lab_check": "Against the largest principal values at ten nuclei, of interstitial Zn in ZnSe, H in CaF₂, muonium in MgO and the radicals ZnH, GaO and InO, HSE06's median miss was 5%, with eight within 30%, which passes our bars of 15% and three quarters. r²SCAN's was 5%, and LAK's 6%. But the only Ga and In among them, in GaO and InO, were 46 and 68% too small in HSE06, 30 and 44% in r²SCAN, and 10 and 12% in LAK. We found no measured coupling of a vacancy, or in a film.", "summary_of": "Hyperfine couplings", "density_g/cm³": 5.24, "cells": 8, "the standard deviation of the whole ESR pattern at charge +1, in mT": {"values": 34, "how_many_of_those_are_of_a_form_that": {"is shallow in r²SCAN, and may ionise in a larger cell": 2, "lies over another that a wider search found at its site": 5, "relaxes to another structure in HSE06": 2}, "mean": {"r²SCAN": 182.1, "LAK": 180.8, "HSE06": 195.1}, "standard_deviation": {"r²SCAN": 158.3, "LAK": 157.6, "HSE06": 174.8}, "least": {"r²SCAN": 40.1, "LAK": 32.3, "HSE06": 42.2}, "most": {"r²SCAN": 569.4, "LAK": 586.4, "HSE06": 609.4}}, "¹¹⁵In's isotropic coupling at the metal with the most spin at charge +1, in MHz": {"values": 12, "how_many_of_those_are_of_a_form_that": {"is shallow in r²SCAN, and may ionise in a larger cell": 2, "lies over another that a wider search found at its site": 1}, "mean": {"r²SCAN": 3517, "LAK": 3484, "HSE06": 3836}, "standard_deviation": {"r²SCAN": 1174, "LAK": 1212, "HSE06": 1298}, "least": {"r²SCAN": 1830, "LAK": 1770, "HSE06": 2002}, "most": {"r²SCAN": 5544, "LAK": 5711, "HSE06": 5935}}, "⁶⁹Ga's isotropic coupling at the metal with the most spin at charge +1, in MHz": {"values": 21, "how_many_of_those_are_of_a_form_that": {"lies over another that a wider search found at its site": 4, "relaxes to another structure in HSE06": 2}, "mean": {"r²SCAN": 1881, "LAK": 1922, "HSE06": 1937}, "standard_deviation": {"r²SCAN": 695, "LAK": 733, "HSE06": 726}, "least": {"r²SCAN": 850, "LAK": 842, "HSE06": 850}, "most": {"r²SCAN": 3341, "LAK": 3525, "HSE06": 3506}}}